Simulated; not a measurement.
{"material": "ZrNCl on SbI₃", "family": "stacked monolayers of unlike semiconductors", "design": {"first": "SbI3", "second": "ZrNCl"}, "what": "The band offsets of one monolayer on another. The barrier for an electron is the second sheet's conduction edge less the first's, and for a hole the first's valence edge less the second's. Where a sheet's two faces are of different elements, the one named last faces the other sheet. A polar sheet's free structure may be given either way up. No sheet's stability was tested. Structures are Cartesian, in Å.", "method": "Each free sheet is relaxed in r²SCAN+rVV10 within its structure type, after a rough relaxation in PBEsol. Its band edges against the vacuum are HSE06's, with r²SCAN's shift by spin–orbit coupling. A slightly strained common cell, relaxed in r²SCAN+rVV10, adds the dipole that joining makes. It stands for a twisted or incommensurate stack, on which the spacing and binding depend. The sheets' mixing of states and screening of each other are left out, as are excitons, and an alloy is one ordered cell. All is in VASP, without spin polarisation.", "check_against_measurements": {"summary": "No barrier for electrons was scored against a measurement in this family. Five between dichalcogenides of Mo, W or Pt were missed by 0.07 eV on average (Baranowski 2017, Li 2021, Catanzaro 2023, Zhao 2024, Zhang 2025). The one that was found for another sheet, from MoS₂ into BN, is converted from two measurements for holes that disagree (Xing 2020, Huberich 2026), and the calculation is 1.3 eV under their mean. The barrier for holes failed its check, mostly through doubtful measurements that it missed by up to 2.8 eV, as from WSe₂ into SnS₂ (Zribi 2019). It was 0.4 to 0.5 eV too small into BN from three dichalcogenides (Ulstrup 2019, Sushko 2020, Magorrian 2022), and 0.4 too large from MoSe₂ into PbI₂ (Xiao 2020). From WS₂ into GaS it is 0.97 eV, against 0.58 for stoichiometric GaS and 0.92 for a sulphur-poor film (Lu 2021). The least change below is a guess from those misses. No binding energy was checked.", "properties": {"barrier for electrons": {"bar": "unchecked", "least_change_taken_as_resolved": "0.6 eV"}}, "failed": {"barrier for holes": "an error in a change of 1.12 eV, against a bar of 0.35 and 1.07 for predicting no change, mostly through three doubtful measurements among nine"}}, "caution": "Some of these results are doubtful; see the notes after them.", "first": {"name": "SbI3", "formula": "SbI3", "structure_type": "a honeycomb of octahedra, like BiI₃", "edges_against_the_facing_vacuum_eV": {"r2SCAN": {"valence": -6.303, "conduction": -3.848}, "HSE06": {"valence": -6.57, "conduction": -3.783}, "HSE06_with_spin_orbit_shift": {"valence": -6.431, "conduction": -4.015}}, "edges_in_this_cell's_zone": ["0.33 Å⁻¹ from Γ", "Γ"], "gap_eV": 2.416, "least_direct_gap_eV": 2.592, "vacuum_rise_from_far_to_facing_side_eV": 0.0, "before_relaxing": {"symbols": ["I", "I", "I", "Sb", "I", "I", "Sb", "I"], "cell": [[7.034205, 0.0, 0.0], [-3.517102, 6.0918, 0.0], [0.0, 0.0, 17.204883]], "positions": [[1.172367, 2.0306, 7.0], [2.344735, 0.0, 10.204883], [4.68947, -0.0, 7.0], [0.0, 4.0612, 8.602441], [2.344735, 4.0612, 10.204883], [-2.344735, 4.0612, 7.0], [3.517102, 2.0306, 8.602441], [-1.172367, 2.0306, 10.204883]]}, "relaxed": {"symbols": ["I", "I", "I", "Sb", "I", "I", "Sb", "I"], "cell": [[7.439989, 0.0, 0.0], [-3.719994, 6.443219, 0.0], [0.0, 0.0, 17.555142]], "positions": [[1.267696, 2.195714, 7.0], [2.535392, 0.0, 10.555142], [4.904597, 0.0, 7.0], [0.0, 4.295479, 8.777571], [2.452298, 4.247505, 10.555142], [-2.452298, 4.247505, 7.0], [3.719994, 2.14774, 8.777571], [-1.267696, 2.195714, 10.555142]]}}, "second": {"name": "ZrNCl", "formula": "ZrNCl", "structure_type": "like β-ZrNCl", "edges_against_the_facing_vacuum_eV": {"r2SCAN": {"valence": -6.923, "conduction": -4.716}, "HSE06": {"valence": -7.365, "conduction": -4.481}, "HSE06_with_spin_orbit_shift": {"valence": -7.365, "conduction": -4.483}}, "edges_in_this_cell's_zone": ["Γ", "K"], "gap_eV": 2.881, "least_direct_gap_eV": 3.187, "vacuum_rise_from_far_to_facing_side_eV": -0.0, "before_relaxing": {"symbols": ["Cl", "Zr", "N", "N", "Zr", "Cl"], "cell": [[3.62, 0.0, 0.0], [-1.81, 3.135012, 0.0], [0.0, 0.0, 20.143708]], "positions": [[1.81, 1.045004, 7.0], [0.0, 0.0, 8.771854], [-0.0, 2.090008, 9.221854], [0.0, 0.0, 10.921854], [-0.0, 2.090008, 11.371854], [1.81, 1.045004, 13.143708]]}, "relaxed": {"symbols": ["Cl", "Zr", "N", "N", "Zr", "Cl"], "cell": [[3.605669, 0.0, 0.0], [-1.802835, 3.122601, 0.0], [0.0, 0.0, 20.232315]], "positions": [[1.802835, 1.040867, 7.0], [0.0, -0.0, 8.803427], [0.0, 2.081734, 9.259078], [0.0, -0.0, 10.973237], [0.0, 2.081734, 11.428889], [1.802835, 1.040867, 13.232315]]}}, "alignment": "type II, with electrons in ZrNCl and holes in SbI₃, 1.93 eV apart", "barriers_from_first_into_second_eV": {"electron": -0.49, "hole": 0.955}, "stack": {"principal_strains": [[0.0044, 0.0044], [-0.0044, -0.0044]], "spacing_A": 3.585, "rigid_binding_meV_per_A2": 10.21, "rise_of_second_sheet_by_the_dipole_eV": -0.022, "before_relaxing": {"symbols": ["I", "I", "I", "Sb", "I", "I", "Sb", "I", "I", "I", "I", "Sb", "I", "I", "Sb", "I", "I", "I", "I", "Sb", "I", "I", "Sb", "I", "Cl", "Zr", "N", "N", "Zr", "Cl", "Cl", "Zr", "N", "N", "Zr", "Cl", "Cl", "Zr", "N", "N", "Zr", "Cl", "Cl", "Zr", "N", "N", "Zr", "Cl", "Cl", "Zr", "N", "N", "Zr", "Cl", "Cl", "Zr", "N", "N", "Zr", "Cl", "Cl", "Zr", "N", "N", "Zr", "Cl", "Cl", "Zr", "N", "N", "Zr", "Cl", "Cl", "Zr", "N", "N", "Zr", "Cl", "Cl", "Zr", "N", "N", "Zr", "Cl", "Cl", "Zr", "N", "N", "Zr", "Cl", "Cl", "Zr", "N", "N", "Zr", "Cl", "Cl", "Zr", "N", "N", "Zr", "Cl"], "cell": [[12.943556, 0.0, 0.0], [-6.471779, 11.20945, 0.0], [0.0, 0.0, 27.261457]], "positions": [[2.205446, 6.199652, 7.0], [-1e-06, 4.926336, 10.555142], [-0.0, 2.54663, 7.0], [4.314518, 7.472967, 8.777571], [4.266331, 5.009799, 10.555142], [4.266331, 9.936134, 7.0], [2.157259, 3.736484, 8.777571], [2.205445, 8.746282, 10.555142], [-4.266333, 9.936135, 7.0], [6.471777, 8.66282, 10.555142], [6.471778, 6.283113, 7.0], [4.314518, 0.0, 8.777571], [-2.205447, 8.746282, 10.555142], [4.266332, 2.463168, 7.0], [-4.314519, 7.472967, 8.777571], [2.205446, 1.273315, 10.555142], [8.677224, 2.463168, 7.0], [6.471778, 1.189853, 10.555142], [-1e-06, 10.019596, 7.0], [-2.15726, 3.736484, 8.777571], [10.73811, 1.273316, 10.555142], [-2.205447, 6.199651, 7.0], [8.629038, 1e-06, 8.777571], [8.677224, 5.009798, 10.555142], [5.786119, 7.355545, 20.261457], [7.777436, 7.930388, 18.45803], [7.279606, 5.918436, 18.002379], [7.777436, 7.930388, 16.28822], [7.279606, 5.918436, 15.832568], [5.786119, 7.355545, 14.029142], [6.781777, 3.906483, 20.261457], [8.773094, 4.481327, 18.45803], [8.275265, 2.469374, 18.002379], [8.773094, 4.481327, 16.28822], [8.275265, 2.469374, 15.832568], [6.781777, 3.906483, 14.029142], [7.777436, 0.457422, 20.261457], [9.768753, 1.032265, 18.45803], [2.799144, 10.229763, 18.002379], [9.768753, 1.032265, 16.28822], [2.799144, 10.229763, 15.832568], [7.777436, 0.457422, 14.029142], [2.301315, 8.21781, 20.261457], [4.292632, 8.792654, 18.45803], [3.794803, 6.780701, 18.002379], [4.292632, 8.792654, 16.28822], [3.794803, 6.780701, 15.832568], [2.301315, 8.21781, 14.029142], [3.296973, 4.768749, 20.261457], [5.28829, 5.343592, 18.45803], [4.790461, 3.33164, 18.002379], [5.28829, 5.343592, 16.28822], [4.790461, 3.33164, 15.832568], [3.296973, 4.768749, 14.029142], [4.292632, 1.319687, 20.261457], [6.283949, 1.894531, 18.45803], [-0.68566, 11.092028, 18.002379], [6.283949, 1.894531, 16.28822], [-0.68566, 11.092028, 15.832568], [4.292632, 1.319687, 14.029142], [-1.183489, 9.080076, 20.261457], [0.807828, 9.654919, 18.45803], [0.309999, 7.642966, 18.002379], [0.807828, 9.654919, 16.28822], [0.309999, 7.642966, 15.832568], [-1.183489, 9.080076, 14.029142], [-0.18783, 5.631014, 20.261457], [1.803487, 6.205857, 18.45803], [1.305657, 4.193905, 18.002379], [1.803487, 6.205857, 16.28822], [1.305657, 4.193905, 15.832568], [-0.18783, 5.631014, 14.029142], [0.807828, 2.181953, 20.261457], [2.799145, 2.756796, 18.45803], [2.301316, 0.744844, 18.002379], [2.799145, 2.756796, 16.28822], [2.301316, 0.744844, 15.832568], [0.807828, 2.181953, 14.029142], [-4.668293, 9.942341, 20.261457], [-2.676976, 10.517184, 18.45803], [-3.174805, 8.505232, 18.002379], [-2.676976, 10.517184, 16.28822], [-3.174805, 8.505232, 15.832568], [-4.668293, 9.942341, 14.029142], [9.270922, 6.493279, 20.261457], [-1.681317, 7.068123, 18.45803], [-2.179146, 5.05617, 18.002379], [-1.681317, 7.068123, 16.28822], [-2.179146, 5.05617, 15.832568], [9.270922, 6.493279, 14.029142], [10.266581, 3.044218, 20.261457], [-0.685659, 3.619061, 18.45803], [11.760069, 1.607109, 18.002379], [-0.685659, 3.619061, 16.28822], [11.760069, 1.607109, 15.832568], [10.266581, 3.044218, 14.029142], [4.79046, 10.804606, 20.261457], [0.31, 0.17, 18.45803], [6.283948, 9.367497, 18.002379], [0.31, 0.17, 16.28822], [6.283948, 9.367497, 15.832568], [4.79046, 10.804606, 14.029142]]}, "relaxed": {"symbols": ["I", "I", "I", "Sb", "I", "I", "Sb", "I", "I", "I", "I", "Sb", "I", "I", "Sb", "I", "I", "I", "I", "Sb", "I", "I", "Sb", "I", "Cl", "Zr", "N", "N", "Zr", "Cl", "Cl", "Zr", "N", "N", "Zr", "Cl", "Cl", "Zr", "N", "N", "Zr", "Cl", "Cl", "Zr", "N", "N", "Zr", "Cl", "Cl", "Zr", "N", "N", "Zr", "Cl", "Cl", "Zr", "N", "N", "Zr", "Cl", "Cl", "Zr", "N", "N", "Zr", "Cl", "Cl", "Zr", "N", "N", "Zr", "Cl", "Cl", "Zr", "N", "N", "Zr", "Cl", "Cl", "Zr", "N", "N", "Zr", "Cl", "Cl", "Zr", "N", "N", "Zr", "Cl", "Cl", "Zr", "N", "N", "Zr", "Cl", "Cl", "Zr", "N", "N", "Zr", "Cl"], "cell": [[12.943556, 0.0, 0.0], [-6.471779, 11.20945, 0.0], [0.0, 0.0, 27.384583]], "positions": [[2.210353, 6.196228, 7.001283], [0.002743, 4.914186, 10.537848], [0.000929, 2.552115, 7.001667], [4.317883, 7.471876, 8.770263], [4.268918, 5.016075, 10.538361], [4.261179, 9.934229, 7.001168], [2.15598, 3.735941, 8.77097], [2.209184, 8.756324, 10.532844], [-4.261729, 9.932797, 7.001369], [6.474192, 8.661413, 10.545927], [6.470156, 6.288893, 7.000286], [4.313699, 0.003093, 8.77249], [-2.21739, 8.745959, 10.543931], [4.262094, 2.458873, 7.000629], [-4.313591, 7.474345, 8.772998], [2.21154, 1.274361, 10.550051], [8.682672, 2.461629, 7.0], [6.467011, 1.185799, 10.548143], [0.000649, 10.02536, 7.001026], [-2.159609, 3.734394, 8.771973], [10.732998, 1.27592, 10.549505], [-2.210583, 6.197192, 7.001198], [8.629466, -0.00093, 8.771355], [8.681796, 5.007772, 10.548595], [5.787025, 7.356252, 20.383622], [7.777016, 7.930423, 18.575837], [7.278974, 5.918446, 18.114188], [7.776246, 7.931135, 16.397094], [7.279074, 5.918814, 15.936362], [5.784002, 7.34986, 14.129155], [6.781995, 3.907042, 20.38393], [8.772851, 4.481004, 18.574552], [8.275451, 2.468848, 18.113845], [8.77206, 4.481138, 16.396384], [8.275321, 2.469377, 15.934429], [6.780151, 3.906486, 14.118104], [7.776935, 0.457935, 20.383709], [9.769338, 1.031903, 18.575762], [2.799835, 10.229326, 18.114302], [9.769993, 1.03251, 16.397003], [2.798309, 10.230389, 15.937244], [7.781379, 0.454523, 14.128897], [2.301167, 8.217943, 20.383652], [4.293545, 8.792325, 18.575107], [3.795334, 6.780619, 18.114738], [4.293881, 8.793363, 16.39768], [3.796092, 6.780993, 15.937143], [2.300638, 8.213154, 14.143649], [3.2971, 4.768208, 20.383861], [5.288149, 5.342585, 18.575755], [4.790033, 3.331288, 18.114415], [5.289086, 5.342016, 16.397805], [4.790904, 3.331501, 15.936035], [3.289543, 4.765372, 14.137928], [4.292776, 1.320513, 20.383395], [6.28397, 1.895216, 18.574876], [-0.685163, 11.092275, 18.114803], [6.284543, 1.894629, 16.395975], [-0.684346, 11.091799, 15.935347], [4.294819, 1.320932, 14.123053], [-1.182974, 9.079812, 20.383249], [0.808354, 9.654351, 18.575554], [0.30968, 7.643577, 18.115348], [0.808147, 9.655779, 16.398145], [0.309774, 7.642366, 15.939169], [-1.176672, 9.081148, 14.132206], [-0.187539, 5.630272, 20.384077], [1.803122, 6.207448, 18.57504], [1.305934, 4.194177, 18.114745], [1.803815, 6.205851, 16.39938], [1.306886, 4.193688, 15.938274], [-0.188664, 5.638006, 14.140489], [0.807028, 2.181161, 20.383866], [2.799109, 2.756535, 18.576829], [2.300919, 0.745143, 18.114827], [2.799787, 2.755382, 16.397909], [2.302058, 0.74591, 15.935574], [0.80473, 2.18289, 14.124993], [-4.667823, 9.942778, 20.383241], [-2.675905, 10.517643, 18.5754], [-3.175772, 8.505131, 18.115132], [-2.677618, 10.517129, 16.396014], [-3.176165, 8.504842, 15.935913], [-4.669711, 9.942253, 14.118936], [-3.671811, 6.493256, 20.384478], [-1.682262, 7.0687, 18.575332], [-2.179624, 5.056712, 18.114162], [-1.682862, 7.069098, 16.397821], [-2.179758, 5.056331, 15.935821], [-3.671209, 6.498972, 14.127963], [10.266614, 3.044548, 20.384583], [-0.685543, 3.619656, 18.575737], [11.76055, 1.607096, 18.11448], [-0.686153, 3.618793, 16.396844], [11.760017, 1.606453, 15.934751], [10.265399, 3.047103, 14.124271], [4.788895, 10.804579, 20.384031], [0.310398, 0.169528, 18.574777], [6.284045, 9.367444, 18.114579], [0.310363, 0.169861, 16.395942], [6.283629, 9.36747, 15.934906], [4.790181, 10.800183, 14.122971]]}}, "notes_on_the_results": {"warnings": ["One barrier is too near zero for this method to settle the type of alignment."]}, "run_times": ["r²SCAN+rVV10 relaxation of a free sheet in VASP, on 5×5 k-points (8 atoms): 1,264 s on 16 vCPUs (Intel Xeon).", "r²SCAN and HSE06 bands of a free sheet in VASP, on 6×6 k-points (8 atoms): 118 s on 60 vCPUs (AMD EPYC).", "r²SCAN bands of a free sheet with spin–orbit coupling in VASP, on 6×6 k-points (8 atoms): 300 s on 60 vCPUs (Intel Xeon).", "r²SCAN+rVV10 relaxation of a free sheet in VASP, on 9×9 k-points (6 atoms): 599 s on 16 vCPUs (AMD EPYC).", "r²SCAN and HSE06 bands of a free sheet in VASP, on 18×18 k-points (6 atoms): 616 s on 16 vCPUs (AMD EPYC).", "r²SCAN bands of a free sheet with spin–orbit coupling in VASP, on 36×36 k-points (6 atoms): 454 s on 16 vCPUs (AMD EPYC).", "r²SCAN+rVV10 search for the stack's spacing in VASP, on 2×2 k-points (102 atoms): 4,245 s on 60 vCPUs (AMD EPYC).", "r²SCAN+rVV10 relaxation of the stack in VASP, on 2×2 k-points (102 atoms): 2,229 s on 60 vCPUs (AMD EPYC).", "r²SCAN+rVV10 energy and dipole of the stack in VASP, on 2×2 k-points (102 atoms): 1,547 s on 60 vCPUs (AMD EPYC).", "r²SCAN+rVV10 energy and dipole of the stack's lower sheet in VASP, on 2×2 k-points (24 atoms): 219 s on 60 vCPUs (AMD EPYC).", "r²SCAN+rVV10 energy and dipole of the stack's upper sheet in VASP, on 2×2 k-points (78 atoms): 1,552 s on 60 vCPUs (AMD EPYC)."]}